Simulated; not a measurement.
{"material": "amorphous Al₀.₈Zr₀.₂O₁.₃₇N₀.₁₅ on GaN", "family": "amorphous insulators on GaN and silicon carbide", "design": {"channel": "GaN", "host": "Al", "guest": "Zr", "share": 0.2, "nitrogen": 0.1}, "what": "one cell of amorphous Al₀.₈Zr₀.₂O₁.₃₇N₀.₁₅", "formula": "Al37Zr9N7O63", "method": "Quenched from the melt with the learned potential PET-MAD, which also gave the vibrations, and relaxed with its cell in r²SCAN (our DFT code). The gap with vibrations is from one snapshot, so its difference from the gap at rest is noisy. A gap is at Γ. It passes over one filled level for every 20 anions, and up to as many empty ones that are spread over fewer than ten atoms. The number of empty levels that are passed over is 1 in r²SCAN, 1 in HSE06, and in dielectric-dependent PBE0 0 at rest and 0 in the snapshot. So those four gaps may not all end on the same level. With no empty level passed over in each, and the same filled ones, the gaps would be 4.11, 5.09, 6.42 and 6.23 eV. Our DFT code is version 0.2.0, and VASP is version 6.6.1, in our patched build r10. PET-MAD gives forces in two ways, as the gradient of its energy and by a quicker direct prediction, which needn't agree with it. This cell was quenched with the gradient, and the glasses in the method's own check against measurements with the direct forces. The optical permittivity is from r²SCAN in VASP.", "check_against_measurements": {"summary": "Barriers for holes were compared with 18 photoemission values from three groups, mostly of simple oxides on GaN. A change of insulator within one group's values was 0.63 eV off, against 1.03 eV for predicting no change, but among the metal oxides alone it was hardly better than predicting no change. Barriers for electrons failed the same check (1.6 eV off, no better than no change), and oxynitrides, the interface's own dipole and the other properties are unchecked.", "properties": {"barrier for holes": {"bar": "missed, with an error in a change of 0.63 eV, where 0.5 was allowed and predicting no change gives 1.03", "least_change_taken_as_resolved": "0.65 eV"}}, "failed": {"barrier for electrons": "an error in a change of 1.63 eV, against a bar of 0.50 and 1.60 for predicting no change"}}, "known_limit": "Against 12 measured cases on GaN and SiC, ten of this method's conduction edges were within about 0.8 eV, as often high as low. MgO's was about 3 eV too low, and that of an oxide of Al and Ti 1.5 eV too high. So a change in the barrier for electrons between insulators was no better than predicting none.", "caveats": ["By our own rule, a cell is partly crystallised if its cations' strongest Bragg peak is over half a perfect crystal's. Glassy ones have 0.15 to 0.4 of it, and some lie between.", "The hybrid's gaps of these glasses can miss those of real films by about 2 eV either way. Silica's is 9.9 eV against a measured 8.9 (Afanas'ev and Stesmans, 2000), and MgO's barriers on GaN are 2.3 eV for holes and 0.1 for electrons, against a measured 1.2 and 2.8 (Supardan and colleagues, 2019)."], "quench_ps": 13.8, "partly_crystallised": false, "density_g_cm3": 3.465, "optical_permittivity_zz": 3.166, "gap_ev": {"r2scan": 4.415, "hse06": 5.381, "dielectric_dependent_pbe0": 6.419, "dielectric_dependent_pbe0_with_vibrations": 6.226}, "cations": {"Al": {"anions_around": 4.324, "median_bond_angstrom": 1.807}, "Zr": {"anions_around": 5.889, "median_bond_angstrom": 2.142}}, "largest_force_left_ev_angstrom": 0.024, "structure_from_learned_potential": {"lattice_angstrom": [[11.21, 0.0, 0.0], [0.0, 11.21, 0.0], [0.0, 0.0, 11.21]], "sites_fractional": [["Al", 0.2418, 0.0383, 0.8879], ["O", 0.5115, 0.161, 0.2047], ["O", 0.4334, 0.7568, 0.9011], ["O", 0.2092, 0.1996, 0.8523], ["O", 0.6686, 0.9478, 0.5558], ["O", 0.6994, 0.0929, 0.7635], ["Al", 0.147, 0.3632, 0.2701], ["Al", 0.6383, 0.2108, 0.8474], ["O", 0.4227, 0.4549, 0.6268], ["Al", 0.1138, 0.0797, 0.5236], ["O", 0.2126, 0.6428, 0.8762], ["O", 0.0528, 0.9594, 0.6031], ["Al", 0.3376, 0.2894, 0.9001], ["Zr", 0.2257, 0.3706, 0.5578], ["Zr", 0.9975, 0.9944, 0.0293], ["O", 0.9128, 0.631, 0.5385], ["O", 0.3861, 0.8198, 0.5672], ["Zr", 0.4629, 0.9837, 0.27], ["O", 0.2468, 0.6639, 0.3178], ["O", 0.3004, 0.0174, 0.2311], ["Al", 0.9457, 0.2672, 0.6208], ["Al", 0.8202, 0.6805, 0.3061], ["O", 0.597, 0.2311, 0.5866], ["O", 0.2055, 0.7045, 0.5318], ["Al", 0.7324, 0.9488, 0.4047], ["Al", 0.0094, 0.496, 0.0623], ["O", 0.8645, 0.5225, 0.0012], ["N", 0.626, 0.1601, 0.0019], ["O", 0.8756, 0.123, 0.6175], ["O", 0.3794, 0.6143, 0.083], ["O", 0.838, 0.8949, 0.7411], ["O", 0.0965, 0.0585, 0.3721], ["O", 0.7631, 0.7104, 0.8629], ["O", 0.267, 0.4368, 0.1915], ["Al", 0.3913, 0.0922, 0.5608], ["Al", 0.561, 0.4185, 0.9016], ["O", 0.158, 0.4596, 0.6859], ["O", 0.582, 0.6943, 0.6965], ["O", 0.975, 0.1978, 0.0067], ["Al", 0.1283, 0.7777, 0.8703], ["Al", 0.3488, 0.7146, 0.4373], ["O", 0.1047, 0.6161, 0.1138], ["Al", 0.6053, 0.4993, 0.3911], ["O", 0.6593, 0.4923, 0.5543], ["N", 0.4891, 0.6211, 0.4576], ["O", 0.4743, 0.0907, 0.4268], ["Al", 0.5344, 0.5723, 0.1071], ["Al", 0.8148, 0.5019, 0.5177], ["O", 0.3967, 0.042, 0.9195], ["O", 0.5987, 0.8834, 0.8442], ["Al", 0.739, 0.9589, 0.8475], ["Al", 0.0072, 0.7437, 0.1474], ["Al", 0.8737, 0.4222, 0.8577], ["Al", 0.3641, 0.6095, 0.9209], ["O", 0.7998, 0.9749, 0.9927], ["Al", 0.4723, 0.1161, 0.0444], ["N", 0.7194, 0.3566, 0.8901], ["O", 0.3023, 0.4433, 0.9008], ["Al", 0.4788, 0.3122, 0.66], ["Al", 0.2052, 0.1266, 0.276], ["Al", 0.5644, 0.7183, 0.3492], ["O", 0.0964, 0.2272, 0.5745], ["Al", 0.2533, 0.593, 0.1788], ["O", 0.033, 0.8914, 0.1896], ["O", 0.5078, 0.5573, 0.862], ["O", 0.7678, 0.5401, 0.3657], ["O", 0.7076, 0.7768, 0.3688], ["O", 0.8453, 0.7118, 0.1445], ["O", 0.8832, 0.9292, 0.4045], ["N", 0.2254, 0.8956, 0.8094], ["N", 0.489, 0.2898, 0.8216], ["O", 0.0028, 0.4009, 0.183], ["O", 0.3534, 0.2392, 0.5948], ["O", 0.2868, 0.255, 0.3252], ["O", 0.5077, 0.956, 0.0864], ["O", 0.0069, 0.0556, 0.8332], ["Al", 0.4681, 0.9023, 0.9419], ["O", 0.951, 0.2969, 0.7761], ["Zr", 0.0821, 0.615, 0.4379], ["Al", 0.5867, 0.2086, 0.4239], ["Zr", 0.536, 0.873, 0.6497], ["O", 0.0228, 0.8036, 0.985], ["O", 0.256, 0.0197, 0.545], ["Zr", 0.8822, 0.701, 0.7128], ["Zr", 0.4208, 0.3216, 0.2051], ["O", 0.0982, 0.2194, 0.215], ["O", 0.5779, 0.5937, 0.2528], ["O", 0.3663, 0.238, 0.0482], ["O", 0.7875, 0.2588, 0.1564], ["O", 0.1629, 0.0288, 0.0206], ["O", 0.8729, 0.5332, 0.7487], ["O", 0.8805, 0.3673, 0.5309], ["O", 0.0506, 0.4362, 0.9221], ["O", 0.9812, 0.6872, 0.3089], ["Al", 0.1677, 0.4942, 0.8363], ["Al", 0.5303, 0.5711, 0.606], ["O", 0.6263, 0.6684, 0.0255], ["O", 0.91, 0.0775, 0.1894], ["Zr", 0.2095, 0.8605, 0.6367], ["N", 0.5513, 0.4119, 0.0754], ["Al", 0.9518, 0.2446, 0.1545], ["O", 0.6586, 0.9745, 0.2646], ["Al", 0.7142, 0.1096, 0.596], ["Al", 0.5927, 0.7017, 0.8619], ["Al", 0.7827, 0.6575, 0.0108], ["Al", 0.9416, 0.0045, 0.7012], ["N", 0.1381, 0.4452, 0.4158], ["O", 0.551, 0.3505, 0.3552], ["O", 0.0493, 0.7465, 0.7349], ["O", 0.7183, 0.1233, 0.4312], ["Al", 0.9779, 0.983, 0.3023], ["Zr", 0.7256, 0.0738, 0.1315], ["O", 0.4595, 0.0238, 0.6807], ["Al", 0.6863, 0.3151, 0.0522], ["Al", 0.0444, 0.2089, 0.8688], ["O", 0.4437, 0.8157, 0.3335]]}, "structure_after_r2scan": {"lattice_angstrom": [[10.959, -0.072, 0.108], [-0.072, 11.219, -0.231], [0.108, -0.231, 11.409]], "sites_fractional": [["Al", 0.2434, 0.0378, 0.8858], ["O", 0.5165, 0.1625, 0.202], ["O", 0.4303, 0.7539, 0.9088], ["O", 0.21, 0.1961, 0.8556], ["O", 0.666, 0.9497, 0.5512], ["O", 0.6966, 0.0903, 0.7612], ["Al", 0.147, 0.3648, 0.2731], ["Al", 0.6362, 0.2096, 0.8478], ["O", 0.4227, 0.4545, 0.6262], ["Al", 0.1119, 0.0739, 0.5188], ["O", 0.21, 0.6387, 0.8749], ["O", 0.0498, 0.9568, 0.5998], ["Al", 0.3368, 0.2897, 0.9069], ["Zr", 0.227, 0.3708, 0.554], ["Zr", 0.9942, 0.9909, 0.0275], ["O", 0.9123, 0.6249, 0.5406], ["O", 0.3893, 0.8201, 0.5698], ["Zr", 0.4631, 0.9839, 0.2701], ["O", 0.2462, 0.6646, 0.3201], ["O", 0.304, 0.0252, 0.2189], ["Al", 0.9469, 0.2662, 0.622], ["Al", 0.8203, 0.6801, 0.3017], ["O", 0.5974, 0.2341, 0.5889], ["O", 0.2044, 0.7031, 0.5334], ["Al", 0.7321, 0.952, 0.4017], ["Al", 0.0085, 0.4945, 0.066], ["O", 0.8639, 0.5247, 0.0059], ["N", 0.6256, 0.1612, 0.9986], ["O", 0.8752, 0.1207, 0.6179], ["O", 0.3788, 0.6159, 0.0848], ["O", 0.832, 0.8906, 0.7384], ["O", 0.1001, 0.0591, 0.3683], ["O", 0.7616, 0.7052, 0.8635], ["O", 0.27, 0.4386, 0.1956], ["Al", 0.3915, 0.0916, 0.5593], ["Al", 0.5646, 0.4194, 0.9041], ["O", 0.1593, 0.4499, 0.6898], ["O", 0.5773, 0.6952, 0.6982], ["O", 0.9748, 0.1948, 0.0078], ["Al", 0.1301, 0.7751, 0.8668], ["Al", 0.3474, 0.7156, 0.441], ["O", 0.1069, 0.6167, 0.1133], ["Al", 0.6061, 0.503, 0.3887], ["O", 0.6601, 0.4965, 0.5475], ["N", 0.4885, 0.622, 0.4565], ["O", 0.4734, 0.096, 0.4236], ["Al", 0.5355, 0.5755, 0.1083], ["Al", 0.8168, 0.4958, 0.5069], ["O", 0.3985, 0.0386, 0.9242], ["O", 0.5956, 0.8836, 0.8448], ["Al", 0.7369, 0.9625, 0.847], ["Al", 0.0093, 0.7454, 0.1463], ["Al", 0.8804, 0.421, 0.862], ["Al", 0.3618, 0.6064, 0.9255], ["O", 0.7964, 0.9752, 0.9897], ["Al", 0.4696, 0.1162, 0.0475], ["N", 0.7227, 0.3551, 0.8908], ["O", 0.2995, 0.4427, 0.9068], ["Al", 0.4754, 0.3138, 0.6651], ["Al", 0.2069, 0.1313, 0.2749], ["Al", 0.5621, 0.7202, 0.3497], ["O", 0.0974, 0.2243, 0.5687], ["Al", 0.2532, 0.5931, 0.1812], ["O", 0.0359, 0.8947, 0.1841], ["O", 0.5104, 0.5553, 0.8651], ["O", 0.7725, 0.5381, 0.3602], ["O", 0.7084, 0.7786, 0.3667], ["O", 0.8445, 0.7154, 0.1456], ["O", 0.8859, 0.9336, 0.4], ["N", 0.2292, 0.8936, 0.8073], ["N", 0.4876, 0.2907, 0.8232], ["O", 0.004, 0.4019, 0.1831], ["O", 0.3509, 0.2386, 0.5952], ["O", 0.2875, 0.2619, 0.3266], ["O", 0.5143, 0.9583, 0.0865], ["O", 0.0024, 0.0523, 0.831], ["Al", 0.4668, 0.9001, 0.9465], ["O", 0.9539, 0.2923, 0.7762], ["Zr", 0.0808, 0.617, 0.4337], ["Al", 0.5903, 0.2137, 0.4278], ["Zr", 0.5378, 0.8766, 0.6548], ["O", 0.0213, 0.7992, 0.9826], ["O", 0.2561, 0.0141, 0.5393], ["Zr", 0.8833, 0.6945, 0.7147], ["Zr", 0.4266, 0.3255, 0.2061], ["O", 0.096, 0.2198, 0.2183], ["O", 0.5777, 0.5934, 0.2529], ["O", 0.3652, 0.2397, 0.0517], ["O", 0.7846, 0.26, 0.1553], ["O", 0.162, 0.0276, 0.0161], ["O", 0.8967, 0.5342, 0.7621], ["O", 0.877, 0.3628, 0.537], ["O", 0.0493, 0.4277, 0.9275], ["O", 0.9828, 0.6894, 0.3062], ["Al", 0.1649, 0.4882, 0.8379], ["Al", 0.5279, 0.5737, 0.6022], ["O", 0.6251, 0.6736, 0.0285], ["O", 0.9056, 0.0769, 0.1869], ["Zr", 0.2076, 0.8613, 0.6375], ["N", 0.5519, 0.414, 0.0752], ["Al", 0.9509, 0.2445, 0.1543], ["O", 0.6582, 0.9755, 0.2652], ["Al", 0.7121, 0.11, 0.595], ["Al", 0.591, 0.7012, 0.8625], ["Al", 0.7842, 0.6612, 0.0101], ["Al", 0.9367, 0.0022, 0.699], ["N", 0.1335, 0.4465, 0.4187], ["O", 0.5543, 0.3508, 0.3564], ["O", 0.0521, 0.7497, 0.7318], ["O", 0.7205, 0.1246, 0.4333], ["Al", 0.977, 0.988, 0.2958], ["Zr", 0.717, 0.0755, 0.1292], ["O", 0.458, 0.0286, 0.6777], ["Al", 0.689, 0.3157, 0.0498], ["Al", 0.0417, 0.2053, 0.8696], ["O", 0.4414, 0.8191, 0.3376]]}, "run_times": ["r²SCAN and HSE06 on the channel's crystal in our DFT code (4 atoms): 11 s on 16 vCPUs (Intel Xeon).", "melt and quench of the insulator on the channel with PET-MAD, 10 runs (303 atoms): 665 to 1,702 s each on 16 vCPUs (AMD EPYC, Intel Xeon).", "r²SCAN relaxation of the stack in our DFT code, 10 runs (393 atoms): 339 to 525 s each on 16 vCPUs (AMD EPYC, Intel Xeon).", "melt, quench and vibrations of the glass with PET-MAD, on its energy's gradient, 6 runs (116 atoms): 3,473 to 4,675 s each on 4 vCPUs (AMD EPYC).", "r²SCAN relaxation of the glass in our DFT code, 6 runs (116 atoms): 71 to 213 s each on 16 vCPUs (AMD EPYC).", "levels of the glass in our DFT code, once with HSE06 and twice with dielectric-dependent PBE0, 6 runs (116 atoms): 131 to 172 s each on 16 vCPUs (AMD EPYC)."]}